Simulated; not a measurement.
{"formula": "Mg14SnSb", "space_group": "P-6m2", "property": "plasma frequency and Fermi velocity", "method": {"name": "r²SCAN", "program": "The DFT code and BoltzTraP2 26.3.1", "known_error": "In our tests on 28 metals, its plasma frequencies missed the measured ones by 13% in the median and were mostly too high, most of all in the magnets Fe and FeSn, at 1.7 and 2.6 times the measured."}, "notes": ["BoltzTraP2 interpolated the bands from 2366 irreducible k-points. The sums over the Fermi surface are at 300 K, without spin–orbit coupling. The plasma frequency is Drude's, unscreened. All electrons are taken to have one mean free path λ, which isn't calculated. Correlations that make electrons heavier are left out."], "caution": "The crystal's structure or ground state is in some doubt; see the notes after the results.", "structure": {"cell": {"a": 6.335, "c": 10.385}, "sites": [["Mg", "2g", 0, 0, 0.2501], ["Mg", "3j", 0.8338, 0.1662, 0], ["Mg", "3k", 0.8341, 0.1659, 0.5], ["Mg", "6n", 0.5019, 0.4981, 0.249], ["Sn", "1c", "1/3", "2/3", 0], ["Sb", "1d", "1/3", "2/3", 0.5]], "relaxed_in": "r²SCAN", "starting_structure": "a calculated one from the Alexandria database"}, "values": {"plasma_frequency_eV": 4.95, "rms_fermi_velocity_1e5_m_per_s": 7.21, "resistivity_times_mean_free_path_1e-16_ohm_m2": 15.3, "lowest_plasma_frequency_eV": 4.53, "highest_plasma_frequency_eV": 5.69, "resistivity_times_mean_free_path_along_best_axis_1e-16_ohm_m2": 12.3, "resistivity_times_mean_free_path_along_worst_axis_1e-16_ohm_m2": 17.4}, "ground_state": {"method": "r²SCAN", "program": "dft", "energy_above_hull_meV_per_atom": 74, "magnetic_order": "none"}, "notes_on_the_results": {"notes": ["The plasma frequency is 4.53 eV in the ab plane and 5.69 along c, with a root mean square of 4.95. On their own k-mesh, these sums have 0.41 states per eV and atom at the Fermi level.", "The resistivity times λ is 17.4 × 10⁻¹⁶ Ω m² in the ab plane and 12.3 along c, with a harmonic mean of 15.3.", "The remaining notes are on the crystal's structure and ground state.", "Learned potentials relaxed some other structures of this formula and put them higher, and DFT didn't calculate them, so one may still be lower."]}, "run_times": {"this_property": ["r²SCAN single point with band energies, 12 runs (16 atoms, 144 k-points): from 9 s (bands at 30 k-points) to 90 s (bands at 1,183 k-points) on 16 vCPUs (AMD EPYC), summing to 8.4 min.", "BoltzTraP2, band interpolation and Boltzmann transport, 6 runs (16 atoms, 9 bands): from 6 s (64 irreducible k-points) to 47 s (2,366 irreducible k-points) on 4 vCPUs (AMD EPYC), summing to 92 s.", "Together these used 2.4 vCPU-hours."]}}